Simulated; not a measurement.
{"formula": "C18H14O", "space_group": "P2_1", "property": "refractive index and optical absorption", "method": {"name": "r²SCAN+rVV10 by independent particles, moved to HSE06's gap, without excitons, local fields, phonons or spin–orbit coupling", "program": "dft", "known_error": "In our tests on three crystals of molecules or rare-gas atoms the refractive index was 6 to 9% too high, partly because their relaxed cells are denser than the measured ones."}, "notes": ["Local fields, which are strong in a molecule or a molecular ion, would lower the index most along its bonds, and can halve the birefringence, though they hardly changed a carbonate's.", "The onsets rest on HSE06's gap, which is too narrow in such crystals, and leave out excitons, which lower a real edge and so take back much of that error, or reverse it. In our two tests, that gap lay 0.3 and 0.4 eV above the measured edge of absorption.", "Coordinates of k are in the reciprocal axes of the conventional cell.", "The remaining notes are on the crystal's structure and ground state.", "In a crystal of molecules, the gap in r²SCAN+rVV10 was typically 35 to 45% narrower than by G₀W₀ in our tests."], "structure": {"cell": {"a": 10.306, "b": 4.701, "c": 13.619, "beta": 98.23}, "sites": [["C", "2a", 0.0074, 0.0098, 0.218], ["C", "2a", 0.028, 0.4492, 0.6878], ["C", "2a", 0.0394, 0.0821, 0.3966], ["C", "2a", 0.0657, 0.3602, 0.8712], ["C", "2a", 0.107, 0.2041, 0.2104], ["C", "2a", 0.1303, 0.255, 0.6787], ["C", "2a", 0.1383, 0.2758, 0.3876], ["C", "2a", 0.1714, 0.3393, 0.2946], ["C", "2a", 0.2024, 0.4966, 0.9006], ["C", "2a", 0.2199, 0.0905, 0.6738], ["C", "2a", 0.2939, 0.3085, 0.9596], ["C", "2a", 0.3213, 0.8948, 0.664], ["C", "2a", 0.3244, 0.7581, 0.5728], ["C", "2a", 0.3696, 0.1417, 0.004], ["C", "2a", 0.419, 0.8324, 0.7441], ["C", "2a", 0.4215, 0.5608, 0.5624], ["C", "2a", 0.4823, 0, 0.3581], ["C", "2a", 0.4836, 0.1367, 0.2675], ["H", "2a", 0.0025, 0.0396, 0.0147], ["H", "2a", 0.0132, 0.0321, 0.469], ["H", "2a", 0.0797, 0.1386, 0.8503], ["H", "2a", 0.1359, 0.2482, 0.1384], ["H", "2a", 0.1895, 0.375, 0.4539], ["H", "2a", 0.1909, 0.6958, 0.9402], ["H", "2a", 0.2483, 0.4918, 0.2871], ["H", "2a", 0.2428, 0.5525, 0.8331], ["H", "2a", 0.2497, 0.8097, 0.511], ["H", "2a", 0.4178, 0.9403, 0.8144], ["H", "2a", 0.4057, 0.8478, 0.3667], ["H", "2a", 0.423, 0.4542, 0.492], ["H", "2a", 0.4072, 0.0928, 0.2061], ["H", "2a", 0.439, -0.0058, 0.0404], ["O", "2a", 0.0051, 0.8509, 0.047]], "relaxed_in": "r²SCAN+rVV10", "starting_structure": "a measured one from the Crystallography Open Database"}, "values": {"refractive_index_at_long_wavelengths": 1.85, "electronic_permittivity": 3.44, "refractive_index_at_589_nm": 1.95, "refractive_index_at_589_nm_by_polarisation": {"perpendicular to the ab plane": 1.85, "along b": 1.95, "along a": 2.05}, "birefringence_at_long_wavelengths": 0.131, "birefringence_at_589_nm": 0.2, "abbe_number": 10, "onset_of_direct_absorption_at_1_per_μm_eV": 3.54, "onset_above_band_gap_eV": 0.23, "onset_of_direct_absorption_at_10_per_μm_eV": 3.54, "direct_absorption_at_589_nm_per_μm": 0, "efficiency_of_an_ideal_solar_cell_0.5_μm_thick_by_direct_absorption_percent": 1.0}, "ground_state": {"method": "r²SCAN+rVV10", "program": "dft", "energy_above_hull_meV_per_atom": 279, "magnetic_order": "none"}, "notes_on_the_results": {"notes": ["Every transition is moved up by 0.64 eV, which makes the least direct gap 3.54 eV, as in HSE06. The band gap in HSE06 is 3.30 eV, and without phonons nothing is absorbed between the two.", "The transition across r²SCAN+rVV10's least direct gap, at the zone-boundary point k = (0.5, 0.5, 0), is allowed: its Kane energy 2|p|²/m is 3.06 eV, as a mean over polarisations. Several states lie at each end, and the Kane energy is summed over those at one end.", "Some polarisation reaches 1 per μm at 3.54 eV, and at 4.55 eV all of them do, a spread of 1.01 eV. The first polarisation lies along b and the last along b, 0° apart. In between, the strongest absorption falls back to 1.7 per μm, at 4.44 eV.", "Up to 11 eV, the mean ε₂, smoothed by 0.1 eV, has peaks of 5.4 at 3.9 eV, 2.0 at 5.1 eV, 3.3 at 6.3 eV and 2.6 at 7.6 eV."]}, "run_times": {"this_property": ["HSE06 single point with band energies (66 atoms, 18 k-points, bands at 6 k-points): 38 s on 32 vCPUs (Intel Xeon).", "r²SCAN+rVV10 single point with independent-particle optics (66 atoms, 30 k-points, 251 bands, k·p interpolation between the k-points): 31 s on 16 vCPUs (AMD EPYC).", "r²SCAN+rVV10 single point with independent-particle optics (66 atoms, 30 k-points, 1 k-point for the optics, 92 empty bands): 45 s on 16 vCPUs (AMD EPYC).", "Together these used 41 vCPU-minutes."]}}